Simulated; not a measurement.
{"formula": "Fe7Ir", "space_group": "Im-3m", "property": "Raman spectrum", "method": {"name": "harmonic modes at Γ, from force constants by displacements in r²SCAN", "program": "The DFT code, with our own scripts for the modes and their symmetries", "known_error": "In our tests on 8 metals, half of 23 measured Raman lines were met within 2.1%, but three were 13 to 15% off."}, "notes": ["Scattering by magnons is left out.", "The k-points can move a metal's low modes far: in our tests a denser mesh raised one by half in one metal, and made a large imaginary one real in another.", "The values leave out spin–orbit coupling.", "The remaining notes are on the crystal's structure and ground state.", "The magnetic orders were compared without spin–orbit coupling, which is strong on Ir, and can change which is lowest.", "r²SCAN can give a metal moments that are too large, or that the real one lacks, and can choose the wrong order."], "structure": {"cell": {"a": 5.806}, "sites": [["Fe", "6b", 0, 0.5, 0.5], ["Fe", "8c", 0.25, 0.25, 0.25], ["Ir", "2a", 0, 0, 0]], "relaxed_in": "r²SCAN", "starting_structure": "a calculated one, made by putting other elements into a structure from the Materials Project or the Crystallography Open Database and relaxing it with the learned potential PET-OMat"}, "values": {"lines_allowed_by_symmetry": 0, "strongest_line_cm-1": null, "strongest_line_percent_of_area": null, "strongest_line_efficiency_1e-9_per_cm_per_sr": 0, "total_efficiency_1e-9_per_cm_per_sr": 0, "lines": [], "optical_modes_by_where_symmetry_allows_them": {"infrared": "4T1u", "neither Raman nor infrared": "A2u + Eu + 2T2u"}}, "ground_state": {"method": "r²SCAN", "program": "dft", "energy_above_hull_meV_per_atom": 0, "magnetic_order": "ferromagnetic"}, "notes_on_the_results": {"notes": ["There is no first-order Raman line. Weaker scattering by pairs of phonons isn't calculated.", "A separate calculation of its harmonic spectrum, by frozen waves, found no imaginary mode at its own wavevectors."]}, "run_times": {"this_property": ["r²SCAN finite-difference Γ-point phonons with their ground state (8 atoms, 10×10×10 k-mesh, spin-polarised): 2.9 min on 16 vCPUs (Intel Xeon)."]}}